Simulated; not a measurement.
{"material": "amorphous Ga₂Zr₂O₇ on 4H-SiC", "family": "amorphous insulators on GaN and silicon carbide", "design": {"channel": "4H-SiC", "host": "Zr", "guest": "Ga", "share": 0.5, "nitrogen": 0}, "what": "one periodic stack of amorphous Ga₂Zr₂O₇ and 4H-SiC(0001), with two interfaces", "formula": "Ga18Zr18C120H24O75Si120", "method": "Quenched from the melt with the learned potential PET-MAD, and partly relaxed in r²SCAN with the channel's inner planes held. The barriers use this stack's line-up, HSE06 edges for the channel, and dielectric-dependent PBE0 edges for the vibrating glass. The channel is two mirrored halves, whose backs are capped with hydrogen and face each other across a gap.", "check_against_measurements": {"summary": "Barriers for holes were compared with 18 photoemission values from three groups, mostly of simple oxides on GaN. A change of insulator within one group's values was 0.63 eV off, against 1.03 eV for predicting no change, but among the metal oxides alone it was hardly better than predicting no change. Barriers for electrons failed the same check (1.6 eV off, no better than no change), and oxynitrides, the interface's own dipole and the other properties are unchecked.", "properties": {"barrier for holes": {"bar": "missed, with an error in a change of 0.63 eV, where 0.5 was allowed and predicting no change gives 1.03", "least_change_taken_as_resolved": "0.65 eV"}}, "failed": {"barrier for electrons": "an error in a change of 1.63 eV, against a bar of 0.50 and 1.60 for predicting no change"}}, "known_limit": "Against 12 measured cases on GaN and SiC, ten of this method's conduction edges were within about 0.8 eV, as often high as low. MgO's was about 3 eV too low, and that of an oxide of Al and Ti 1.5 eV too high. So a change in the barrier for electrons between insulators was no better than predicting none.", "caveats": ["By our own rule, a cell is partly crystallised if its cations' strongest Bragg peak is over half a perfect crystal's. Glassy ones have 0.15 to 0.4 of it, and some lie between.", "The hybrid's gaps of these glasses can miss those of real films by about 2 eV either way. Silica's is 9.9 eV against a measured 8.9 (Afanas'ev and Stesmans, 2000), and MgO's barriers on GaN are 2.3 eV for holes and 0.1 for electrons, against a measured 1.2 and 2.8 (Supardan and colleagues, 2019)."], "quench_ps": 13.8, "partly_crystallised": false, "strongest_bragg_peak_of_the_cations": 0.219, "barriers_ev": {"electrons": 0.456, "holes": 2.06}, "r2scan_gap_at_one_k_point_ev": 2.927, "largest_force_left_ev_angstrom": 0.096, "structure_from_learned_potential": {"lattice_angstrom": [[9.228, 5.328, 0.0], [-9.228, 5.328, 0.0], [0.0, 0.0, 43.531]], "sites_fractional": [["Si", 0.003, 0.5046, 0.631], ["Si", 0.1671, 0.8418, 0.6298], ["Si", 0.9977, 0.0063, 0.628], ["Si", 0.1647, 0.3343, 0.6297], ["Si", 0.3361, 0.6703, 0.6324], ["Si", 0.3341, 0.1695, 0.6286], ["Si", 0.4996, 0.5003, 0.6305], ["Si", 0.6651, 0.8358, 0.631], ["Si", 0.4998, 0.0044, 0.6294], ["Si", 0.6664, 0.3352, 0.629], ["Si", 0.8331, 0.6696, 0.6312], ["Si", 0.8291, 0.1691, 0.6271], ["C", 0.1699, 0.6726, 0.617], ["C", 0.3332, 0.0032, 0.6146], ["C", 0.1666, 0.1702, 0.6146], ["C", 0.3325, 0.5023, 0.6166], ["C", 0.4989, 0.8349, 0.6162], ["C", 0.5003, 0.3364, 0.6147], ["C", 0.6662, 0.668, 0.6166], ["C", 0.8297, 0.001, 0.6145], ["C", 0.6641, 0.169, 0.6139], ["C", 0.8358, 0.5045, 0.6162], ["C", 0.9979, 0.8365, 0.6157], ["C", 0.0006, 0.337, 0.6152], ["Si", 0.1678, 0.6679, 0.5726], ["Si", 0.3333, 0.0004, 0.5715], ["Si", 0.1668, 0.1676, 0.5714], ["Si", 0.3331, 0.5006, 0.5724], ["Si", 0.4994, 0.8331, 0.5724], ["Si", 0.5, 0.334, 0.5717], ["Si", 0.6665, 0.6666, 0.5725], ["Si", 0.8321, 0.9995, 0.5714], ["Si", 0.6657, 0.1669, 0.5712], ["Si", 0.834, 0.5011, 0.5723], ["Si", 0.9994, 0.8334, 0.5719], ["Si", 0.0005, 0.3344, 0.5717], ["C", 0.1667, 0.5, 0.5574], ["C", 0.3333, 0.8333, 0.5574], ["C", 0.1667, 1.0, 0.5574], ["C", 0.3333, 0.3333, 0.5574], ["C", 0.5, 0.6667, 0.5574], ["C", 0.5, 0.1667, 0.5574], ["C", 0.6667, 0.5, 0.5574], ["C", 0.8333, 0.8333, 0.5574], ["C", 0.6667, 1.0, 0.5574], ["C", 0.8333, 0.3333, 0.5574], ["C", 0.0, 0.6667, 0.5574], ["C", 0.0, 0.1667, 0.5574], ["Si", 0.1667, 0.5, 0.5139], ["Si", 0.3333, 0.8333, 0.5139], ["Si", 0.1667, 1.0, 0.5139], ["Si", 0.3333, 0.3333, 0.5139], ["Si", 0.5, 0.6667, 0.5139], ["Si", 0.5, 0.1667, 0.5139], ["Si", 0.6667, 0.5, 0.5139], ["Si", 0.8333, 0.8333, 0.5139], ["Si", 0.6667, 1.0, 0.5139], ["Si", 0.8333, 0.3333, 0.5139], ["Si", 0.0, 0.6667, 0.5139], ["Si", 0.0, 0.1667, 0.5139], ["C", 0.1667, 0.6667, 0.4994], ["C", 0.3333, 0.0, 0.4994], ["C", 0.1667, 0.1667, 0.4994], ["C", 0.3333, 0.5, 0.4994], ["C", 0.5, 0.8333, 0.4994], ["C", 0.5, 0.3333, 0.4994], ["C", 0.6667, 0.6667, 0.4994], ["C", 0.8333, 0.0, 0.4994], ["C", 0.6667, 0.1667, 0.4994], ["C", 0.8333, 0.5, 0.4994], ["C", 0.0, 0.8333, 0.4994], ["C", 0.0, 0.3333, 0.4994], ["Si", 0.1667, 0.6667, 0.456], ["Si", 0.3333, 0.0, 0.456], ["Si", 0.1667, 0.1667, 0.456], ["Si", 0.3333, 0.5, 0.456], ["Si", 0.5, 0.8333, 0.456], ["Si", 0.5, 0.3333, 0.456], ["Si", 0.6667, 0.6667, 0.456], ["Si", 0.8333, 0.0, 0.456], ["Si", 0.6667, 0.1667, 0.456], ["Si", 0.8333, 0.5, 0.456], ["Si", 0.0, 0.8333, 0.456], ["Si", 0.0, 0.3333, 0.456], ["C", 1.0, 0.5, 0.4417], ["C", 0.1667, 0.8333, 0.4417], ["C", 0.0, 0.0, 0.4417], ["C", 0.1667, 0.3333, 0.4417], ["C", 0.3333, 0.6667, 0.4417], ["C", 0.3333, 0.1667, 0.4417], ["C", 0.5, 0.5, 0.4417], ["C", 0.6667, 0.8333, 0.4417], ["C", 0.5, 1.0, 0.4417], ["C", 0.6667, 0.3333, 0.4417], ["C", 0.8333, 0.6667, 0.4417], ["C", 0.8333, 0.1667, 0.4417], ["Si", 1.0, 0.5, 0.3982], ["Si", 0.1667, 0.8333, 0.3982], ["Si", 0.0, 0.0, 0.3982], ["Si", 0.1667, 0.3333, 0.3982], ["Si", 0.3333, 0.6667, 0.3982], ["Si", 0.3333, 0.1667, 0.3982], ["Si", 0.5, 0.5, 0.3982], ["Si", 0.6667, 0.8333, 0.3982], ["Si", 0.5, 1.0, 0.3982], ["Si", 0.6667, 0.3333, 0.3982], ["Si", 0.8333, 0.6667, 0.3982], ["Si", 0.8333, 0.1667, 0.3982], ["C", 0.1667, 0.6667, 0.3837], ["C", 0.3333, 0.0, 0.3837], ["C", 0.1667, 0.1667, 0.3837], ["C", 0.3333, 0.5, 0.3837], ["C", 0.5, 0.8333, 0.3837], ["C", 0.5, 0.3333, 0.3837], ["C", 0.6667, 0.6667, 0.3837], ["C", 0.8333, 0.0, 0.3837], ["C", 0.6667, 0.1667, 0.3837], ["C", 0.8333, 0.5, 0.3837], ["C", 0.0, 0.8333, 0.3837], ["C", 0.0, 0.3333, 0.3837], ["H", 0.1667, 0.6667, 0.3591], ["H", 0.3333, 0.0, 0.3591], ["H", 0.1667, 0.1667, 0.3591], ["H", 0.3333, 0.5, 0.3591], ["H", 0.5, 0.8333, 0.3591], ["H", 0.5, 0.3333, 0.3591], ["H", 0.6667, 0.6667, 0.3591], ["H", 0.8333, 0.0, 0.3591], ["H", 0.6667, 0.1667, 0.3591], ["H", 0.8333, 0.5, 0.3591], ["H", 0.0, 0.8333, 0.3591], ["H", 0.0, 0.3333, 0.3591], ["Si", 0.999, 0.4978, 0.9993], ["Si", 0.1668, 0.8319, 0.0006], ["Si", 0.0031, 0.0035, 0.0004], ["Si", 0.1715, 0.3355, 0.9994], ["Si", 0.335, 0.6643, 0.0004], ["Si", 0.3355, 0.1677, 0.0], ["Si", 0.504, 0.4996, 0.0011], ["Si", 0.6709, 0.8343, 0.9983], ["Si", 0.5, 0.9969, 0.9989], ["Si", 0.6669, 0.3321, 1.0], ["Si", 0.8348, 0.6641, 0.0003], ["Si", 0.8371, 0.1671, 0.9977], ["C", 0.1675, 0.6651, 0.014], ["C", 0.334, 0.9997, 0.014], ["C", 0.1695, 0.1685, 0.0144], ["C", 0.3365, 0.5005, 0.0146], ["C", 0.502, 0.8318, 0.0138], ["C", 0.5017, 0.3321, 0.0149], ["C", 0.6698, 0.6675, 0.0142], ["C", 0.8354, 0.0011, 0.0138], ["C", 0.6681, 0.1651, 0.0128], ["C", 0.8333, 0.4978, 0.0147], ["C", 0.0007, 0.8337, 0.0141], ["C", 0.0028, 0.3333, 0.0135], ["Si", 0.1668, 0.6663, 0.0577], ["Si", 0.3335, 0.0, 0.0576], ["Si", 0.167, 0.1671, 0.0578], ["Si", 0.3337, 0.5002, 0.0579], ["Si", 0.5006, 0.8331, 0.0574], ["Si", 0.5004, 0.3329, 0.0581], ["Si", 0.6673, 0.6672, 0.0576], ["Si", 0.8335, 0.0004, 0.0573], ["Si", 0.667, 0.1663, 0.057], ["Si", 0.8331, 0.4994, 0.0579], ["Si", 0.0, 0.8335, 0.0578], ["Si", 0.0003, 0.3331, 0.0572], ["C", 0.1667, 0.5, 0.0722], ["C", 0.3333, 0.8333, 0.0722], ["C", 0.1667, 1.0, 0.0722], ["C", 0.3333, 0.3333, 0.0722], ["C", 0.5, 0.6667, 0.0722], ["C", 0.5, 0.1667, 0.0722], ["C", 0.6667, 0.5, 0.0722], ["C", 0.8333, 0.8333, 0.0722], ["C", 0.6667, 1.0, 0.0722], ["C", 0.8333, 0.3333, 0.0722], ["C", 0.0, 0.6667, 0.0722], ["C", 0.0, 0.1667, 0.0722], ["Si", 0.1667, 0.5, 0.1157], ["Si", 0.3333, 0.8333, 0.1157], ["Si", 0.1667, 1.0, 0.1157], ["Si", 0.3333, 0.3333, 0.1157], ["Si", 0.5, 0.6667, 0.1157], ["Si", 0.5, 0.1667, 0.1157], ["Si", 0.6667, 0.5, 0.1157], ["Si", 0.8333, 0.8333, 0.1157], ["Si", 0.6667, 1.0, 0.1157], ["Si", 0.8333, 0.3333, 0.1157], ["Si", 0.0, 0.6667, 0.1157], ["Si", 0.0, 0.1667, 0.1157], ["C", 0.1667, 0.6667, 0.1302], ["C", 0.3333, 0.0, 0.1302], ["C", 0.1667, 0.1667, 0.1302], ["C", 0.3333, 0.5, 0.1302], ["C", 0.5, 0.8333, 0.1302], ["C", 0.5, 0.3333, 0.1302], ["C", 0.6667, 0.6667, 0.1302], ["C", 0.8333, 0.0, 0.1302], ["C", 0.6667, 0.1667, 0.1302], ["C", 0.8333, 0.5, 0.1302], ["C", 0.0, 0.8333, 0.1302], ["C", 0.0, 0.3333, 0.1302], ["Si", 0.1667, 0.6667, 0.1735], ["Si", 0.3333, 0.0, 0.1735], ["Si", 0.1667, 0.1667, 0.1735], ["Si", 0.3333, 0.5, 0.1735], ["Si", 0.5, 0.8333, 0.1735], ["Si", 0.5, 0.3333, 0.1735], ["Si", 0.6667, 0.6667, 0.1735], ["Si", 0.8333, 0.0, 0.1735], ["Si", 0.6667, 0.1667, 0.1735], ["Si", 0.8333, 0.5, 0.1735], ["Si", 0.0, 0.8333, 0.1735], ["Si", 0.0, 0.3333, 0.1735], ["C", 1.0, 0.5, 0.1879], ["C", 0.1667, 0.8333, 0.1879], ["C", 0.0, 0.0, 0.1879], ["C", 0.1667, 0.3333, 0.1879], ["C", 0.3333, 0.6667, 0.1879], ["C", 0.3333, 0.1667, 0.1879], ["C", 0.5, 0.5, 0.1879], ["C", 0.6667, 0.8333, 0.1879], ["C", 0.5, 1.0, 0.1879], ["C", 0.6667, 0.3333, 0.1879], ["C", 0.8333, 0.6667, 0.1879], ["C", 0.8333, 0.1667, 0.1879], ["Si", 1.0, 0.5, 0.2314], ["Si", 0.1667, 0.8333, 0.2314], ["Si", 0.0, 0.0, 0.2314], ["Si", 0.1667, 0.3333, 0.2314], ["Si", 0.3333, 0.6667, 0.2314], ["Si", 0.3333, 0.1667, 0.2314], ["Si", 0.5, 0.5, 0.2314], ["Si", 0.6667, 0.8333, 0.2314], ["Si", 0.5, 1.0, 0.2314], ["Si", 0.6667, 0.3333, 0.2314], ["Si", 0.8333, 0.6667, 0.2314], ["Si", 0.8333, 0.1667, 0.2314], ["C", 0.1667, 0.6667, 0.2459], ["C", 0.3333, 0.0, 0.2459], ["C", 0.1667, 0.1667, 0.2459], ["C", 0.3333, 0.5, 0.2459], ["C", 0.5, 0.8333, 0.2459], ["C", 0.5, 0.3333, 0.2459], ["C", 0.6667, 0.6667, 0.2459], ["C", 0.8333, 0.0, 0.2459], ["C", 0.6667, 0.1667, 0.2459], ["C", 0.8333, 0.5, 0.2459], ["C", 0.0, 0.8333, 0.2459], ["C", 0.0, 0.3333, 0.2459], ["H", 0.1667, 0.6667, 0.2704], ["H", 0.3333, 0.0, 0.2704], ["H", 0.1667, 0.1667, 0.2704], ["H", 0.3333, 0.5, 0.2704], ["H", 0.5, 0.8333, 0.2704], ["H", 0.5, 0.3333, 0.2704], ["H", 0.6667, 0.6667, 0.2704], ["H", 0.8333, 0.0, 0.2704], ["H", 0.6667, 0.1667, 0.2704], ["H", 0.8333, 0.5, 0.2704], ["H", 0.0, 0.8333, 0.2704], ["H", 0.0, 0.3333, 0.2704], ["Ga", 0.3669, 0.4699, 0.7593], ["O", 0.844, 0.6847, 0.6697], ["O", 0.997, 0.435, 0.8091], ["O", 0.1663, 0.8664, 0.6674], ["O", 0.6551, 0.4658, 0.9094], ["Ga", 0.6862, 0.7386, 0.7598], ["Zr", 0.7887, 0.0, 0.8535], ["O", 0.1647, 0.8242, 0.9623], ["O", 0.8508, 0.3246, 0.9024], ["O", 0.3539, 0.3532, 0.916], ["O", 0.0989, 0.5048, 0.8647], ["O", 0.0914, 0.036, 0.7799], ["Zr", 0.3052, 0.0069, 0.8839], ["O", 0.3544, 0.1211, 0.7983], ["O", 0.5246, 0.6289, 0.7862], ["O", 0.9092, 0.9052, 0.8419], ["Zr", 0.3406, 0.169, 0.7538], ["O", 0.9095, 0.7319, 0.7294], ["O", 0.9386, 0.2085, 0.7766], ["O", 0.5745, 0.3143, 0.8337], ["O", 0.6061, 0.8409, 0.8416], ["O", 0.4912, 0.902, 0.7871], ["O", 0.6675, 0.3405, 0.6658], ["O", 0.1914, 0.3431, 0.9618], ["O", 0.1137, 0.7761, 0.7923], ["Ga", 0.3376, 0.3265, 0.6861], ["O", 0.0497, 0.5696, 0.7515], ["O", 0.4633, 0.2008, 0.8969], ["O", 0.3116, 0.847, 0.9044], ["O", 0.7607, 0.1677, 0.723], ["O", 0.623, 0.6589, 0.7208], ["Ga", 0.5013, 0.3236, 0.937], ["Zr", 0.1571, 0.98, 0.8189], ["Zr", 0.3532, 0.9708, 0.7013], ["O", 0.0232, 0.5108, 0.6683], ["Ga", 0.5221, 0.7471, 0.6979], ["O", 0.4992, 0.3865, 0.7686], ["Zr", 0.891, 0.3624, 0.8545], ["O", 0.158, 0.0127, 0.9143], ["O", 0.8865, 0.5461, 0.8452], ["Ga", 0.6656, 0.8174, 0.9202], ["O", 0.4956, 0.0108, 0.6666], ["Ga", 0.4841, 0.7493, 0.8108], ["O", 0.8027, 0.7043, 0.7856], ["O", 0.3397, 0.1807, 0.9619], ["Ga", 0.1608, 0.252, 0.8689], ["O", 0.6824, 0.8383, 0.9615], ["O", 0.0018, 0.2203, 0.8436], ["Ga", 0.6685, 0.257, 0.7016], ["Ga", 0.6257, 0.0132, 0.753], ["Ga", 0.9414, 0.0465, 0.764], ["O", 0.4848, 0.9803, 0.9618], ["Ga", 0.3833, 0.5266, 0.9375], ["O", 0.3035, 0.3209, 0.7267], ["Zr", 0.8727, 0.3516, 0.7588], ["O", 0.3435, 0.6664, 0.6717], ["O", 0.495, 0.6649, 0.9094], ["O", 0.6613, 0.3402, 0.9617], ["O", 0.7246, 0.1519, 0.8408], ["Ga", 0.084, 0.323, 0.8053], ["O", 0.3324, 0.1718, 0.6661], ["Zr", 0.9548, 0.1804, 0.6961], ["Zr", 0.8655, 0.7173, 0.8652], ["Zr", 0.5033, 0.3973, 0.8723], ["O", 0.7406, 0.9284, 0.7662], ["Zr", 0.0186, 0.8917, 0.6977], ["O", 0.3343, 0.4041, 0.8572], ["O", 0.3309, 0.6582, 0.9615], ["O", 0.2851, 0.6627, 0.8071], ["O", 0.8287, 0.81, 0.9046], ["O", 0.6622, 0.8353, 0.6683], ["Zr", 0.124, 0.6506, 0.8347], ["O", 0.5018, 0.8828, 0.7224], ["O", 0.8235, 0.1729, 0.6643], ["O", 0.0579, 0.2046, 0.9066], ["O", 0.3253, 0.601, 0.7376], ["O", 0.0187, 0.0124, 0.9624], ["O", 0.198, 0.0288, 0.7172], ["O", 0.2466, 0.3505, 0.789], ["Zr", 0.1517, 0.5592, 0.7057], ["O", 0.6578, 0.1804, 0.7758], ["Zr", 0.5345, 0.1134, 0.8157], ["O", 0.803, 0.4739, 0.7826], ["Ga", 0.1816, 0.1856, 0.9369], ["O", 0.9421, 0.0189, 0.7219], ["O", 0.1626, 0.3241, 0.6688], ["Zr", 0.2814, 0.7675, 0.7628], ["O", 0.8418, 0.1697, 0.9607], ["O", 0.2086, 0.7627, 0.7165], ["O", 0.9599, 0.6646, 0.9061], ["O", 0.5046, 0.4924, 0.9635], ["O", 0.9817, 0.4927, 0.9621], ["Ga", 0.7493, 0.5831, 0.7059], ["Ga", 0.9441, 0.6646, 0.7673], ["O", 0.4904, 0.4908, 0.6686], ["Zr", 0.6424, 0.4915, 0.8026], ["O", 0.0909, 0.8134, 0.8536], ["Ga", 0.879, 0.1784, 0.9206], ["O", 0.6568, 0.5838, 0.848], ["O", 0.773, 0.4346, 0.7215], ["O", 0.4854, 0.1817, 0.7182], ["O", 0.7472, 0.0052, 0.8997], ["O", 0.2082, 0.1112, 0.8556], ["O", 0.3605, 0.9646, 0.8406], ["Ga", 0.3308, 0.824, 0.9438], ["O", 0.0285, 0.3555, 0.7225], ["Zr", 0.9942, 0.8352, 0.934], ["Zr", 0.8384, 0.4797, 0.9303], ["O", 0.8478, 0.6629, 0.9625], ["O", 0.3454, 0.9717, 0.7518], ["O", 0.9925, 0.0212, 0.6657]]}, "structure_after_r2scan": {"lattice_angstrom": [[9.228, 5.328, 0.0], [-9.228, 5.328, 0.0], [0.0, 0.0, 43.531]], "sites_fractional": [["Si", 0.0008, 0.502, 0.6307], ["Si", 0.1656, 0.8383, 0.6296], ["Si", 0.9968, 0.004, 0.6278], ["Si", 0.1623, 0.332, 0.6295], ["Si", 0.3343, 0.6671, 0.6319], ["Si", 0.3322, 0.1672, 0.6285], ["Si", 0.4967, 0.4976, 0.6303], ["Si", 0.6641, 0.8338, 0.6308], ["Si", 0.4987, 0.0028, 0.6295], ["Si", 0.6643, 0.3338, 0.6289], ["Si", 0.8309, 0.6665, 0.6306], ["Si", 0.8275, 0.1676, 0.627], ["C", 0.1682, 0.67, 0.6168], ["C", 0.332, 0.0009, 0.6147], ["C", 0.1652, 0.1683, 0.6145], ["C", 0.3305, 0.4999, 0.6162], ["C", 0.4979, 0.8335, 0.6163], ["C", 0.4986, 0.3345, 0.6146], ["C", 0.6641, 0.6658, 0.6165], ["C", 0.8289, 0.9998, 0.6146], ["C", 0.6627, 0.1676, 0.614], ["C", 0.8339, 0.502, 0.616], ["C", 0.9967, 0.8343, 0.6157], ["C", 0.9986, 0.3348, 0.6151], ["Si", 0.1676, 0.6675, 0.5725], ["Si", 0.3332, 0.0001, 0.5716], ["Si", 0.1665, 0.1672, 0.5714], ["Si", 0.3327, 0.5, 0.5722], ["Si", 0.4992, 0.833, 0.5724], ["Si", 0.4998, 0.3337, 0.5716], ["Si", 0.6661, 0.6661, 0.5724], ["Si", 0.832, 0.9993, 0.5715], ["Si", 0.6655, 0.1666, 0.5713], ["Si", 0.8337, 0.5006, 0.5722], ["Si", 0.9992, 0.8331, 0.5719], ["Si", 0.0002, 0.3339, 0.5717], ["C", 0.1667, 0.5, 0.5574], ["C", 0.3333, 0.8333, 0.5574], ["C", 0.1667, 1.0, 0.5574], ["C", 0.3333, 0.3333, 0.5574], ["C", 0.5, 0.6667, 0.5574], ["C", 0.5, 0.1667, 0.5574], ["C", 0.6667, 0.5, 0.5574], ["C", 0.8333, 0.8333, 0.5574], ["C", 0.6667, 1.0, 0.5574], ["C", 0.8333, 0.3333, 0.5574], ["C", 0.0, 0.6667, 0.5574], ["C", 0.0, 0.1667, 0.5574], ["Si", 0.1667, 0.5, 0.5139], ["Si", 0.3333, 0.8333, 0.5139], ["Si", 0.1667, 1.0, 0.5139], ["Si", 0.3333, 0.3333, 0.5139], ["Si", 0.5, 0.6667, 0.5139], ["Si", 0.5, 0.1667, 0.5139], ["Si", 0.6667, 0.5, 0.5139], ["Si", 0.8333, 0.8333, 0.5139], ["Si", 0.6667, 1.0, 0.5139], ["Si", 0.8333, 0.3333, 0.5139], ["Si", 0.0, 0.6667, 0.5139], ["Si", 0.0, 0.1667, 0.5139], ["C", 0.1667, 0.6667, 0.4994], ["C", 0.3333, 0.0, 0.4994], ["C", 0.1667, 0.1667, 0.4994], ["C", 0.3333, 0.5, 0.4994], ["C", 0.5, 0.8333, 0.4994], ["C", 0.5, 0.3333, 0.4994], ["C", 0.6667, 0.6667, 0.4994], ["C", 0.8333, 0.0, 0.4994], ["C", 0.6667, 0.1667, 0.4994], ["C", 0.8333, 0.5, 0.4994], ["C", 0.0, 0.8333, 0.4994], ["C", 0.0, 0.3333, 0.4994], ["Si", 0.1667, 0.6667, 0.456], ["Si", 0.3333, 0.0, 0.456], ["Si", 0.1667, 0.1667, 0.456], ["Si", 0.3333, 0.5, 0.456], ["Si", 0.5, 0.8333, 0.456], ["Si", 0.5, 0.3333, 0.456], ["Si", 0.6667, 0.6667, 0.456], ["Si", 0.8333, 0.0, 0.456], ["Si", 0.6667, 0.1667, 0.456], ["Si", 0.8333, 0.5, 0.456], ["Si", 0.0, 0.8333, 0.456], ["Si", 0.0, 0.3333, 0.456], ["C", 1.0, 0.5, 0.4417], ["C", 0.1667, 0.8333, 0.4417], ["C", 0.0, 0.0, 0.4417], ["C", 0.1667, 0.3333, 0.4417], ["C", 0.3333, 0.6667, 0.4417], ["C", 0.3333, 0.1667, 0.4417], ["C", 0.5, 0.5, 0.4417], ["C", 0.6667, 0.8333, 0.4417], ["C", 0.5, 1.0, 0.4417], ["C", 0.6667, 0.3333, 0.4417], ["C", 0.8333, 0.6667, 0.4417], ["C", 0.8333, 0.1667, 0.4417], ["Si", 1.0, 0.5, 0.3982], ["Si", 0.1667, 0.8333, 0.3982], ["Si", 0.0, 0.0, 0.3982], ["Si", 0.1667, 0.3333, 0.3982], ["Si", 0.3333, 0.6667, 0.3982], ["Si", 0.3333, 0.1667, 0.3982], ["Si", 0.5, 0.5, 0.3982], ["Si", 0.6667, 0.8333, 0.3982], ["Si", 0.5, 1.0, 0.3982], ["Si", 0.6667, 0.3333, 0.3982], ["Si", 0.8333, 0.6667, 0.3982], ["Si", 0.8333, 0.1667, 0.3982], ["C", 0.1667, 0.6667, 0.3837], ["C", 0.3333, 0.0, 0.3837], ["C", 0.1667, 0.1667, 0.3837], ["C", 0.3333, 0.5, 0.3837], ["C", 0.5, 0.8333, 0.3837], ["C", 0.5, 0.3333, 0.3837], ["C", 0.6667, 0.6667, 0.3837], ["C", 0.8333, 0.0, 0.3837], ["C", 0.6667, 0.1667, 0.3837], ["C", 0.8333, 0.5, 0.3837], ["C", 0.0, 0.8333, 0.3837], ["C", 0.0, 0.3333, 0.3837], ["H", 0.1667, 0.6667, 0.3591], ["H", 0.3333, 0.0, 0.3591], ["H", 0.1667, 0.1667, 0.3591], ["H", 0.3333, 0.5, 0.3591], ["H", 0.5, 0.8333, 0.3591], ["H", 0.5, 0.3333, 0.3591], ["H", 0.6667, 0.6667, 0.3591], ["H", 0.8333, 0.0, 0.3591], ["H", 0.6667, 0.1667, 0.3591], ["H", 0.8333, 0.5, 0.3591], ["H", 0.0, 0.8333, 0.3591], ["H", 0.0, 0.3333, 0.3591], ["Si", 0.9988, 0.4966, 0.9996], ["Si", 0.1663, 0.8304, 0.0006], ["Si", 0.0028, 0.0015, 0.0001], ["Si", 0.1717, 0.3347, 0.9991], ["Si", 0.3341, 0.6636, 0.0007], ["Si", 0.3356, 0.1659, 0.0006], ["Si", 0.5036, 0.5001, 0.002], ["Si", 0.6699, 0.8325, 0.9986], ["Si", 0.4991, 0.9952, 0.9989], ["Si", 0.6679, 0.3315, 0.001], ["Si", 0.8342, 0.6625, 0.0006], ["Si", 0.8364, 0.1651, 0.9978], ["C", 0.1669, 0.6641, 0.0142], ["C", 0.3336, 0.9983, 0.0142], ["C", 0.1691, 0.1673, 0.0142], ["C", 0.3356, 0.4994, 0.0147], ["C", 0.5018, 0.8308, 0.0139], ["C", 0.5017, 0.3318, 0.0151], ["C", 0.6696, 0.6667, 0.0145], ["C", 0.8353, 0.9997, 0.0136], ["C", 0.6678, 0.1636, 0.0129], ["C", 0.834, 0.4972, 0.0151], ["C", 0.0005, 0.8326, 0.0141], ["C", 0.0029, 0.3318, 0.0133], ["Si", 0.1665, 0.6661, 0.0577], ["Si", 0.3333, 0.9997, 0.0576], ["Si", 0.1668, 0.1669, 0.0577], ["Si", 0.3333, 0.5, 0.058], ["Si", 0.5005, 0.8329, 0.0574], ["Si", 0.5003, 0.3328, 0.0582], ["Si", 0.6674, 0.6671, 0.0578], ["Si", 0.8335, 0.0001, 0.0572], ["Si", 0.6669, 0.1657, 0.0571], ["Si", 0.8333, 0.4994, 0.0581], ["Si", 1.0, 0.8333, 0.0577], ["Si", 0.0004, 0.3327, 0.0572], ["C", 0.1667, 0.5, 0.0722], ["C", 0.3333, 0.8333, 0.0722], ["C", 0.1667, 1.0, 0.0722], ["C", 0.3333, 0.3333, 0.0722], ["C", 0.5, 0.6667, 0.0722], ["C", 0.5, 0.1667, 0.0722], ["C", 0.6667, 0.5, 0.0722], ["C", 0.8333, 0.8333, 0.0722], ["C", 0.6667, 1.0, 0.0722], ["C", 0.8333, 0.3333, 0.0722], ["C", 0.0, 0.6667, 0.0722], ["C", 0.0, 0.1667, 0.0722], ["Si", 0.1667, 0.5, 0.1157], ["Si", 0.3333, 0.8333, 0.1157], ["Si", 0.1667, 1.0, 0.1157], ["Si", 0.3333, 0.3333, 0.1157], ["Si", 0.5, 0.6667, 0.1157], ["Si", 0.5, 0.1667, 0.1157], ["Si", 0.6667, 0.5, 0.1157], ["Si", 0.8333, 0.8333, 0.1157], ["Si", 0.6667, 1.0, 0.1157], ["Si", 0.8333, 0.3333, 0.1157], ["Si", 0.0, 0.6667, 0.1157], ["Si", 0.0, 0.1667, 0.1157], ["C", 0.1667, 0.6667, 0.1302], ["C", 0.3333, 0.0, 0.1302], ["C", 0.1667, 0.1667, 0.1302], ["C", 0.3333, 0.5, 0.1302], ["C", 0.5, 0.8333, 0.1302], ["C", 0.5, 0.3333, 0.1302], ["C", 0.6667, 0.6667, 0.1302], ["C", 0.8333, 0.0, 0.1302], ["C", 0.6667, 0.1667, 0.1302], ["C", 0.8333, 0.5, 0.1302], ["C", 0.0, 0.8333, 0.1302], ["C", 0.0, 0.3333, 0.1302], ["Si", 0.1667, 0.6667, 0.1735], ["Si", 0.3333, 0.0, 0.1735], ["Si", 0.1667, 0.1667, 0.1735], ["Si", 0.3333, 0.5, 0.1735], ["Si", 0.5, 0.8333, 0.1735], ["Si", 0.5, 0.3333, 0.1735], ["Si", 0.6667, 0.6667, 0.1735], ["Si", 0.8333, 0.0, 0.1735], ["Si", 0.6667, 0.1667, 0.1735], ["Si", 0.8333, 0.5, 0.1735], ["Si", 0.0, 0.8333, 0.1735], ["Si", 0.0, 0.3333, 0.1735], ["C", 1.0, 0.5, 0.1879], ["C", 0.1667, 0.8333, 0.1879], ["C", 0.0, 0.0, 0.1879], ["C", 0.1667, 0.3333, 0.1879], ["C", 0.3333, 0.6667, 0.1879], ["C", 0.3333, 0.1667, 0.1879], ["C", 0.5, 0.5, 0.1879], ["C", 0.6667, 0.8333, 0.1879], ["C", 0.5, 1.0, 0.1879], ["C", 0.6667, 0.3333, 0.1879], ["C", 0.8333, 0.6667, 0.1879], ["C", 0.8333, 0.1667, 0.1879], ["Si", 1.0, 0.5, 0.2314], ["Si", 0.1667, 0.8333, 0.2314], ["Si", 0.0, 0.0, 0.2314], ["Si", 0.1667, 0.3333, 0.2314], ["Si", 0.3333, 0.6667, 0.2314], ["Si", 0.3333, 0.1667, 0.2314], ["Si", 0.5, 0.5, 0.2314], ["Si", 0.6667, 0.8333, 0.2314], ["Si", 0.5, 1.0, 0.2314], ["Si", 0.6667, 0.3333, 0.2314], ["Si", 0.8333, 0.6667, 0.2314], ["Si", 0.8333, 0.1667, 0.2314], ["C", 0.1667, 0.6667, 0.2459], ["C", 0.3333, 0.0, 0.2459], ["C", 0.1667, 0.1667, 0.2459], ["C", 0.3333, 0.5, 0.2459], ["C", 0.5, 0.8333, 0.2459], ["C", 0.5, 0.3333, 0.2459], ["C", 0.6667, 0.6667, 0.2459], ["C", 0.8333, 0.0, 0.2459], ["C", 0.6667, 0.1667, 0.2459], ["C", 0.8333, 0.5, 0.2459], ["C", 0.0, 0.8333, 0.2459], ["C", 0.0, 0.3333, 0.2459], ["H", 0.1667, 0.6667, 0.2704], ["H", 0.3333, 0.0, 0.2704], ["H", 0.1667, 0.1667, 0.2704], ["H", 0.3333, 0.5, 0.2704], ["H", 0.5, 0.8333, 0.2704], ["H", 0.5, 0.3333, 0.2704], ["H", 0.6667, 0.6667, 0.2704], ["H", 0.8333, 0.0, 0.2704], ["H", 0.6667, 0.1667, 0.2704], ["H", 0.8333, 0.5, 0.2704], ["H", 0.0, 0.8333, 0.2704], ["H", 0.0, 0.3333, 0.2704], ["Ga", 0.3564, 0.4508, 0.7592], ["O", 0.8402, 0.6774, 0.6691], ["O", 0.9857, 0.4156, 0.8091], ["O", 0.1644, 0.8579, 0.6673], ["O", 0.6456, 0.4361, 0.9095], ["Ga", 0.6767, 0.721, 0.759], ["Zr", 0.7692, 0.9781, 0.8537], ["O", 0.1627, 0.8206, 0.9623], ["O", 0.8483, 0.3088, 0.9023], ["O", 0.3571, 0.3384, 0.9166], ["O", 0.0901, 0.4871, 0.8643], ["O", 0.0829, 0.0175, 0.7784], ["Zr", 0.2814, 0.9737, 0.8807], ["O", 0.3486, 0.1094, 0.7972], ["O", 0.5165, 0.6116, 0.7856], ["O", 0.8768, 0.874, 0.8425], ["Zr", 0.3366, 0.1531, 0.7522], ["O", 0.9055, 0.713, 0.7278], ["O", 0.9306, 0.1914, 0.7757], ["O", 0.5737, 0.3001, 0.8302], ["O", 0.5835, 0.8228, 0.8422], ["O", 0.48, 0.8784, 0.7856], ["O", 0.6628, 0.3389, 0.666], ["O", 0.1954, 0.3425, 0.961], ["O", 0.1015, 0.753, 0.7911], ["Ga", 0.3309, 0.3209, 0.6855], ["O", 0.0399, 0.5486, 0.7504], ["O", 0.4493, 0.1664, 0.8838], ["O", 0.3073, 0.8315, 0.9042], ["O", 0.7506, 0.1488, 0.7226], ["O", 0.6198, 0.6452, 0.7196], ["Ga", 0.5069, 0.3413, 0.9417], ["Zr", 0.1533, 0.9583, 0.8155], ["Zr", 0.3465, 0.951, 0.7012], ["O", 0.0182, 0.506, 0.668], ["Ga", 0.5209, 0.734, 0.6965], ["O", 0.4904, 0.3714, 0.7673], ["Zr", 0.8804, 0.3434, 0.8538], ["O", 0.155, 0.9993, 0.9141], ["O", 0.8757, 0.5257, 0.8455], ["Ga", 0.6559, 0.8008, 0.9209], ["O", 0.4971, 0.0115, 0.6669], ["Ga", 0.4717, 0.7287, 0.8101], ["O", 0.7949, 0.6872, 0.784], ["O", 0.343, 0.1795, 0.9624], ["Ga", 0.1435, 0.221, 0.8676], ["O", 0.6812, 0.8345, 0.9618], ["O", 0.9862, 0.1982, 0.8434], ["Ga", 0.6597, 0.2366, 0.6994], ["Ga", 0.6154, 0.9934, 0.7525], ["Ga", 0.9322, 0.0287, 0.7634], ["O", 0.482, 0.9771, 0.9618], ["Ga", 0.3662, 0.5118, 0.9382], ["O", 0.2948, 0.3041, 0.7262], ["Zr", 0.8617, 0.3327, 0.7575], ["O", 0.3412, 0.6604, 0.671], ["O", 0.4834, 0.6491, 0.9107], ["O", 0.6636, 0.3398, 0.9628], ["O", 0.7116, 0.1337, 0.8408], ["Ga", 0.0723, 0.3039, 0.8049], ["O", 0.3282, 0.1684, 0.6659], ["Zr", 0.9457, 0.1636, 0.6956], ["Zr", 0.8517, 0.6973, 0.8651], ["Zr", 0.4943, 0.3693, 0.8715], ["O", 0.7318, 0.9108, 0.7657], ["Zr", 0.0112, 0.8786, 0.697], ["O", 0.321, 0.3686, 0.8575], ["O", 0.3268, 0.6547, 0.962], ["O", 0.2732, 0.6403, 0.8062], ["O", 0.8159, 0.7886, 0.9054], ["O", 0.6635, 0.8337, 0.6682], ["Zr", 0.1138, 0.6306, 0.8341], ["O", 0.4952, 0.8652, 0.7213], ["O", 0.8197, 0.1713, 0.6643], ["O", 0.0546, 0.1899, 0.9069], ["O", 0.3167, 0.582, 0.7374], ["O", 0.0199, 0.0084, 0.962], ["O", 0.1921, 0.0109, 0.7166], ["O", 0.2373, 0.3355, 0.7893], ["Zr", 0.1457, 0.5404, 0.7047], ["O", 0.6478, 0.1579, 0.7761], ["Zr", 0.5239, 0.0943, 0.8156], ["O", 0.7944, 0.4557, 0.7813], ["Ga", 0.183, 0.1736, 0.9364], ["O", 0.9329, 0.0011, 0.7214], ["O", 0.1578, 0.3221, 0.6687], ["Zr", 0.2711, 0.746, 0.7621], ["O", 0.8414, 0.168, 0.9607], ["O", 0.2031, 0.7431, 0.716], ["O", 0.9537, 0.651, 0.9068], ["O", 0.5033, 0.4957, 0.9641], ["O", 0.9817, 0.4896, 0.9623], ["Ga", 0.7456, 0.565, 0.7044], ["Ga", 0.9343, 0.644, 0.7658], ["O", 0.4841, 0.4868, 0.6684], ["Zr", 0.6342, 0.475, 0.8013], ["O", 0.0766, 0.7923, 0.8529], ["Ga", 0.8746, 0.1618, 0.9206], ["O", 0.6462, 0.5617, 0.8475], ["O", 0.7627, 0.4137, 0.7209], ["O", 0.4802, 0.1625, 0.7181], ["O", 0.7399, 0.9892, 0.9003], ["O", 0.1747, 0.0741, 0.853], ["O", 0.3373, 0.9313, 0.8364], ["Ga", 0.329, 0.8207, 0.9439], ["O", 0.0202, 0.3374, 0.7217], ["Zr", 0.9872, 0.8235, 0.9342], ["Zr", 0.8389, 0.4642, 0.93], ["O", 0.8441, 0.6584, 0.9629], ["O", 0.3356, 0.9519, 0.7517], ["O", 0.9915, 0.016, 0.6656]]}, "definitions": "The barrier for holes is the channel's valence edge less the insulator's, and that for electrons is the insulator's conduction edge less the channel's. By our own rule, the glass's valence edge passes over one filled level for every 20 anions, which in oxides usually puts it 0.2 to 0.7 eV under the highest, and with nitrogen can put it further. Its conduction edge passes over up to as many empty levels that are spread over fewer than ten atoms.", "run_times": ["r²SCAN and HSE06 on the channel's crystal (8 atoms): 8 s on 16 vCPUs (Intel Xeon).", "melt, quench and vibrations of the glass with PET-MAD, 6 runs (110 atoms): 1,661 to 1,994 s each on 4 vCPUs (AMD EPYC).", "r²SCAN relaxation of the glass in the DFT code, 6 runs (110 atoms): 145 to 671 s each on 16 vCPUs (AMD EPYC, Intel Xeon).", "levels of the glass in the DFT code, once with HSE06 and twice with dielectric-dependent PBE0, 6 runs (110 atoms): 253 to 833 s each on 16 vCPUs (AMD EPYC, Intel Xeon).", "melt and quench of the insulator on the channel with PET-MAD, 10 runs (279 atoms): 617 to 3,251 s each on 16 vCPUs (AMD EPYC, Intel Xeon).", "r²SCAN relaxation of the stack in the DFT code, 10 runs (375 atoms): 192 to 665 s each on 16 vCPUs (AMD EPYC, Intel Xeon)."]}